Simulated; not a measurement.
{"series": "Binding of SO₄²⁻, to give Cr(III) with n × sulfate, at a net charge of +3 − 2n", "what_changes": "the number of ligands, n", "about": "These values are gathered from the members' own records, and the series may have further members that aren't given here. A pair of members is compared in the methods that have both. The methods disagree on it if two put it in opposite orders, each by more than any stated margin, and it's otherwise too close to tell if one is within that margin. Signs are counted likewise. A percentage is null where the mean size is within the margin. Agreement between methods doesn't show that they're right.", "quantities": [{"quantity": "log₁₀ K of binding, with 12 outer waters", "methods_and_checks": ["Single points in def2-TZVPD and SMD water, with any CCSD(T) in a local approximation (DLPNO) and near its basis limit, on B3LYP-D4's structures and vibrations of the lowest forms that a learned potential proposed, at 25 °C. Any CCSD(T) has ωB97M-V's outer waters. All methods share their arrangements, which scatter by about 6 kJ/mol a solute, so small differences between members may be chance. Against 553 binding constants that were measured, or follow from measured constants, ωB97M-V's values with 12 outer waters were 2.5 powers of ten off on average (50% of their mean size), with a mean error of +1.8. The other methods' average misses were: PBE0-D3(BJ) 3.3, r²SCAN-D4 2.9, CCSD(T) 2.5 (on 131). Between like-charged cases that differ only in the ion or the ligand, the 2741 changes were off by 67% of their measured mean size, and 92% of the 1754 of a power of ten or more had the right sign. Within one oxidation state, the 2708 changes were off by 67% of their measured mean size, and 92% of the 1736 of a power of ten or more had the right sign. The check of ωB97M-V, whose marks were 2 powers of ten, 50% and 85%, was missed."], "members": [{"member": "n = 1", "note": "[Cr(H₂O)₆]³⁺ + SO₄²⁻ ⇌ [Cr(SO₄)(H₂O)₅]⁺ + H₂O. Its record lists a doubt.", "ωB97M-V": 6.5, "PBE0-D3(BJ)": 7.8, "r²SCAN-D4": 7.0}, {"member": "n = 2", "note": "[Cr(SO₄)(H₂O)₅]⁺ + SO₄²⁻ ⇌ [Cr(SO₄)₂(H₂O)₄]⁻ + H₂O. Its record lists a doubt.", "ωB97M-V": 4.4, "PBE0-D3(BJ)": 7.0, "r²SCAN-D4": 5.6}], "agreement": {"margin": 0.5, "all methods": {"on_each_member's_sign": {"agree": 2, "disagree": 0}, "on_each_pair's_order": {"agree": 1, "disagree": 0}}, "PBE0-D3(BJ) against ωB97M-V": {"on_each_member's_sign": {"agree": 2, "disagree": 0}, "on_each_pair's_order": {"agree": 1, "disagree": 0}, "mean_difference": 1.95, "mean_absolute_difference_as_percent_of_the_mean_size": 35.8, "mean_absolute_difference_in_changes_between_members_as_percent_of_their_mean_size": 61.9}, "r²SCAN-D4 against ωB97M-V": {"on_each_member's_sign": {"agree": 2, "disagree": 0}, "on_each_pair's_order": {"agree": 1, "disagree": 0}, "mean_difference": 0.85, "mean_absolute_difference_as_percent_of_the_mean_size": 15.6, "mean_absolute_difference_in_changes_between_members_as_percent_of_their_mean_size": 33.3}}}, {"quantity": "log₁₀ K of binding, with no outer waters", "methods_and_checks": ["Single points in def2-TZVPD and SMD water, with any CCSD(T) in a local approximation (DLPNO) and near its basis limit, on B3LYP-D4's structures and vibrations of the lowest forms that a learned potential proposed, at 25 °C. Each species' form was chosen by ωB97M-V, allowing for outer waters, and so needn't be its lowest without them, or in another method. Against 553 binding constants that were measured, or follow from measured constants, ωB97M-V's values with no outer waters were 9.3 powers of ten off on average (185% of their mean size), with a mean error of +9.3. The other methods' average misses were: PBE0-D3(BJ) 10.0, r²SCAN-D4 10.1, LC-ωPBE-D3(BJ) 10.4, CCSD(T) 9.1 (on 188). Between like-charged cases that differ only in the ion or the ligand, the 2741 changes were off by 121% of their measured mean size, and 93% of the 1754 of a power of ten or more had the right sign. Within one oxidation state, the 2708 changes were off by 120% of their measured mean size, and 93% of the 1736 of a power of ten or more had the right sign. The check of ωB97M-V, whose marks were 2 powers of ten, 50% and 85%, was missed."], "members": [{"member": "n = 1", "note": "[Cr(H₂O)₆]³⁺ + SO₄²⁻ ⇌ [Cr(SO₄)(H₂O)₅]⁺ + H₂O. Its record lists a doubt.", "ωB97M-V": 18.6, "PBE0-D3(BJ)": 20.3, "r²SCAN-D4": 21.2, "LC-ωPBE-D3(BJ)": 18.9}, {"member": "n = 2", "note": "[Cr(SO₄)(H₂O)₅]⁺ + SO₄²⁻ ⇌ [Cr(SO₄)₂(H₂O)₄]⁻ + H₂O. Its record lists a doubt.", "ωB97M-V": 14.2, "PBE0-D3(BJ)": 15.4, "r²SCAN-D4": 16.1, "LC-ωPBE-D3(BJ)": 14.5}], "agreement": {"margin": 0.5, "all methods": {"on_each_member's_sign": {"agree": 2, "disagree": 0}, "on_each_pair's_order": {"agree": 1, "disagree": 0}}, "PBE0-D3(BJ) against ωB97M-V": {"on_each_member's_sign": {"agree": 2, "disagree": 0}, "on_each_pair's_order": {"agree": 1, "disagree": 0}, "mean_difference": 1.45, "mean_absolute_difference_as_percent_of_the_mean_size": 8.8, "mean_absolute_difference_in_changes_between_members_as_percent_of_their_mean_size": 11.4}, "r²SCAN-D4 against ωB97M-V": {"on_each_member's_sign": {"agree": 2, "disagree": 0}, "on_each_pair's_order": {"agree": 1, "disagree": 0}, "mean_difference": 2.25, "mean_absolute_difference_as_percent_of_the_mean_size": 13.7, "mean_absolute_difference_in_changes_between_members_as_percent_of_their_mean_size": 15.9}, "LC-ωPBE-D3(BJ) against ωB97M-V": {"on_each_member's_sign": {"agree": 2, "disagree": 0}, "on_each_pair's_order": {"agree": 1, "disagree": 0}, "mean_difference": 0.3, "mean_absolute_difference_as_percent_of_the_mean_size": 1.8, "mean_absolute_difference_in_changes_between_members_as_percent_of_their_mean_size": 0.0}}}, {"quantity": "the product's shortest bond from the centre to that ligand, in Å", "methods_and_checks": ["B3LYP-D4 in C-PCM water, with no outer waters. Each species' form was chosen by ωB97M-V, allowing for outer waters, and so needn't be its lowest without them, or in another method."], "members": [{"member": "n = 1", "note": "In [Cr(SO₄)(H₂O)₅]⁺.", "B3LYP-D4": 1.924}, {"member": "n = 2", "note": "In [Cr(SO₄)₂(H₂O)₄]⁻.", "B3LYP-D4": 1.955}]}]}